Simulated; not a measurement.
{"formula": "SrFe4O8", "space_group": "P-1", "property": "Bader charges", "method": {"name": "r²SCAN+U (U = 2.5 eV on Fe), with Bader's analysis of the density", "program": "our DFT code", "known_error": "In our tests on over 100 crystals, our DFT code's and VASP's mean charges of an element differed by 0.01 e in the median, and by about 0.3 e at most, in perchlorates, where our DFT code's match a calculation with all the electrons."}, "notes": ["Sites are numbered by element in the order of the structure's list, and are given only where an element's atoms differ by 0.05 e or more.", "A Bader charge is not an oxidation state: in a salt it's usually smaller, and in an alloy it also counts how the atoms share the space.", "Our own script averages the atoms' charges, and gives any maximum of the density on a bond between two like atoms of a non-metal or metalloid to those atoms.", "The remaining notes are on the crystal's structure and ground state.", "In our tests on oxides, the gap in r²SCAN with a U missed measured ones by 0.5 eV on average, and was about as often too wide as too narrow.", "r²SCAN+U can choose the wrong magnetic order, or give one to a crystal that really has none."], "caution": "The crystal's structure or ground state is in some doubt; see the notes after the results.", "values": {"mean_charges_e": {"Sr": 1.7, "Fe": 1.92, "O": -1.17}, "charges_of_unlike_sites_e": {"O1": -1.1, "O2": -1.17, "O3": -1.21, "O4": -1.22}, "mean_basin_volumes_Å3": {"Sr": 19.5, "Fe": 7.3, "O": 14.9}}, "structure": {"cell": {"a": 5.832, "b": 5.946, "c": 6.798, "alpha": 65.11, "beta": 65.23, "gamma": 60.85}, "sites": [["Sr", "1a", 0, 0, 0], ["Fe", "1b", 0, 0, 0.5], ["Fe", "1f", 0.5, 0, 0.5], ["Fe", "1g", 0, 0.5, 0.5], ["Fe", "1h", 0.5, 0.5, 0.5], ["O", "2i", 0.2136, 0.1979, 0.3297], ["O", "2i", 0.2157, 0.7014, 0.3244], ["O", "2i", 0.2602, 0.2821, 0.6695], ["O", "2i", 0.2621, 0.7851, 0.6711]], "relaxed_in": "r²SCAN+U (U = 2.5 eV on Fe)", "starting_structure": "a guess, made by putting other elements into another crystal's structure, and relaxing or resizing it with learned potentials"}, "ground_state": {"method": "r²SCAN+U", "program": "our DFT code", "energy_above_hull_meV_per_atom": 126, "magnetic_order": "ferrimagnetic"}, "notes_on_the_results": {"notes": ["The basins leave out 7% of the cell, where the density is under 0.001 electrons per bohr³.", "The remaining notes are on the crystal's structure and ground state.", "The crystal's relaxation began in space group R-3m with 13 atoms in the primitive cell, and didn't keep that symmetry.", "Its opposed Fe moments are equal, as in an antiferromagnet, and it counts as ferrimagnetic only because no symmetry relates their sites.", "The pattern of the opposed spins is in doubt, since the order that was lowest in rougher runs seems to lack a change of structure by which the ground state gained."]}, "run_times": {"this_property": ["Our DFT code, r²SCAN+U single point with Bader charges (13 atoms, 270 k-points, spin-polarised): 48 s on 16 vCPUs (AMD EPYC)."]}}